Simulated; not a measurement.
{"formula": "ScRh6Sn4", "space_group": "P-6m2", "property": "optical response and colour of a metal", "method": {"name": "r²SCAN", "program": "dft", "known_error": "In our tests on 21 metals, its reflectance near 633 nm missed the measured one by 4 percentage points in the median, but by 19 to 28 in copper, TiN and AuAl₂, and in an earlier test by 38 in VN."}, "notes": ["The spectrum is that of independent particles, without local fields or spin–orbit coupling. The free electrons' damping isn't calculated, but taken as 0.1 eV. The transitions between bands are smeared by 0.1 eV, and their lifetimes, which would smooth peaks and dips, are left out.", "A reflectance is a flat surface's at normal incidence, and the colour is that of its mirror reflection in daylight. They and ε are means over polarisations. The film is free-standing and has that mean ε, and the sunlight is AM1.5G. The sphere is far smaller than the wavelength, and a value for a range is a mean over photon energy. The dip is the lowest clear local minimum from 390 to 750 nm, and its place is only rough.", "The lowest plasmon is taken as the first energy at which ε₁ rises through zero with an ε₂ under 2, or under 5 if that zero is sharp. The strongest peak of energy loss can lie far higher. Over 8 eV ε₁ often grazes zero, so the plasmon can be many eV wide, and another zero could have counted. Its energy hasn't been tested against measurement."], "values": {"unscreened_plasma_energy_of_free_electrons_eV": 3.04, "least_unscreened_plasma_energy_over_polarisations_eV": 2.88, "polarisation_of_plasmon_and_onset": "along c", "lowest_plasmon_eV": 15.77, "interband_onset_eV": null, "reflectance_percent": {"450 nm": 51, "550 nm": 50, "633 nm": 55, "650 nm": 55}, "permittivity_at_633_nm": {"ε1": -1.8, "ε2": 20}, "dip_in_reflectance": {"wavelength_nm": 500, "reflectance_percent": 46}, "interband_ε2": {"0.5 eV": 56, "0.75 eV": 43, "1 eV": 41, "1.25 eV": 33, "1.5 eV": 26, "2 eV": 19, "3 eV": 12, "5 eV": 8.1}, "plasmonic_quality_−ε1/ε2_at_633_nm": 0.09, "colour_CIELAB": {"L*": 77, "a*": 5, "b*": 2, "C*": 5}, "sunlight_absorbed_by_an_opaque_piece_percent": 44, "daylight_through_a_10_nm_film_percent": 28, "width_of_hyperbolic_range_eV": 0.0, "absorption_of_a_small_sphere_in_water_um2_per_um3": {"400 to 700 nm": 17, "700 to 1350 nm": 4.8}, "mean_interband_ε2_from_800_to_2500_nm": 39}, "structure": {"cell": {"a": 7.606, "c": 3.902}, "sites": [["Sc", "1a", 0, 0, 0], ["Rh", "3j", 0.5331, 0.4669, 0], ["Rh", "3k", 0.1971, 0.8029, 0.5], ["Sn", "1c", "1/3", "2/3", 0], ["Sn", "3k", 0.807, 0.193, 0.5]], "relaxed_in": "r²SCAN", "starting_structure": "a guess, made by putting other elements into a known structure and scaling its cell"}, "ground_state": {"method": "r²SCAN", "program": "dft", "energy_above_hull_meV_per_atom": 151, "magnetic_order": "none"}, "notes_on_the_results": {"notes": ["The free electrons' plasma energy is 3.04 eV (2.9 across c and 3.3 along c). The plasmon is given for light polarised along c, where the crystal conducts best. That polarisation's ε₁ first rises through zero at 0.50 eV, but with an ε₂ of 30 that is too damped to count as a plasmon. The lowest zero that is sharp, or has little loss, is the plasmon at 15.77 eV.", "For light polarised along c, the ε₂ of the transitions between bands is already over 1 at 0.3 eV, the lowest energy that is looked at, so no onset is given. A clear window, in which it stays under 1 just above the plasmon, is looked for only where the plasmon lies under 5 eV.", "At 633 nm, depending on the polarisation, it reflects 54% across c and 59% along c, a contrast of 5 points.", "The absorption of a small sphere of it in water has no strong, clear peak between 0.5 and 5 eV, but rises to 59 μm² per μm³ by 5 eV. The sphere's plasmon needs ε₁ near −3.5 and a small ε₂.", "From 1.00 eV to 1.69 eV, ε₁ is negative for one polarisation and positive for another, and that is the widest of several such stretches. But to count as hyperbolic it has to be larger in size than ε₂ in both, and no such range is 0.05 eV wide. Within that stretch it comes nearest at 1.36 eV, where ε is −5.2 + 29i across c and 7.6 + 30i along c."]}, "run_times": {"this_property": ["r²SCAN single point with independent-particle optics (11 atoms, 396 k-points, 179 bands, k·p interpolation between the k-points): 3.1 min on 4 vCPUs (Intel Xeon)."]}}